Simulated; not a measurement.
{"formula": "AuSbF6", "space_group": "Fm-3m", "property": "band gap under pressure", "method": {"name": "r²SCAN, from cells of slightly less and more volume with the shape and atoms relaxed, at 0 K", "program": "dft", "known_error": "In our tests of r²SCAN on nine mostly stiff crystals without moments, the gap's dE/d ln V was on average 1.0 eV from the measured one and its dE/dP 7 meV per GPa, though a soft crystal's error per GPa can be many times that."}, "notes": ["The slopes leave out spin–orbit coupling, which can change them.", "The remaining notes are on the crystal's structure and ground state.", "With spin–orbit coupling a gap in r²SCAN is usually too narrow, so it needn't be nearer the real one than the gap without."], "caution": "Some of these results are doubtful; see the notes after them.", "values": {"gap_slope_with_pressure_meV_per_GPa": -143, "gap_slope_with_log_volume_eV": 4.58, "least_direct_gap_slope_with_log_volume_eV": 4.57, "hydrostatic_bulk_modulus_GPa": 32.1}, "structure": {"cell": {"a": 8.735}, "sites": [["Au", "4a", 0, 0, 0], ["Sb", "4b", 0.5, 0.5, 0.5], ["F", "24e", 0.2821, 0, 0]], "relaxed_in": "r²SCAN", "starting_structure": "a calculated one from the Alexandria database"}, "ground_state": {"method": "r²SCAN", "program": "dft", "energy_above_hull_meV_per_atom": 83, "band_gap_eV": 0.79, "band_gap_with_spin_orbit_eV": 0.45, "magnetic_order": "none"}, "notes_on_the_results": {"notes": ["With 2% less and more volume (steps of 0.02 in ln V), and the shape and atoms relaxed, the pressure changes by +0.70 and −0.59 GPa, which is a bulk modulus of 32.1 GPa.", "The r²SCAN gap changes by −91 meV when squeezed and by +92 meV when stretched, so dE/d ln V is 4.58 eV and dE/dP is −142.8 meV per GPa.", "The gap stays direct, so the least direct gap has nearly the same slope.", "Its elastic constants didn't settle whether the structure is mechanically stable, and these results are for it with its symmetry kept.", "The remaining notes are on the crystal's structure and ground state.", "In our tests on compounds of Rh, Ir, Pd, Pt or Au with oxygen or a halogen, so narrow a gap in r²SCAN was typically 45 to 65% narrower than HSE06's, which may itself be too wide."]}, "run_times": {"this_property": ["r²SCAN relaxation in a fixed cell, 3 runs (8 atoms, 6×6×6 k-mesh): from 8 s (1 step) to 11 s (3 steps) on 4 vCPUs (AMD EPYC), summing to 29 s.", "r²SCAN single point with band energies, 3 runs (8 atoms, 5×5×5 k-mesh, bands at 22 k-points): 7 s each on 4 vCPUs (AMD EPYC), summing to 21 s.", "Together these used 3.3 vCPU-minutes."]}}